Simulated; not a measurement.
{"formula": "Nb3Ni20B6", "space_group": "Fm-3m", "property": "Bader charges", "method": {"name": "r²SCAN, with Bader's analysis of the density", "program": "our DFT code", "known_error": "In our tests on over 100 crystals, our DFT code's and VASP's mean charges of an element differed by 0.01 e in the median, and by about 0.3 e at most, in perchlorates, where our DFT code's match a calculation with all the electrons."}, "notes": ["Sites are numbered by element in the order of the structure's list, and are given only where an element's atoms differ by 0.05 e or more.", "A Bader charge is not an oxidation state: in a salt it's usually smaller, and in an alloy it also counts how the atoms share the space.", "Our own script averages the atoms' charges, and gives any maximum of the density on a bond between two like atoms of a non-metal or metalloid to those atoms.", "Electrons between the atoms, as in an electride, count as an atom's unless the density has a maximum there."], "structure": {"cell": {"a": 10.501}, "sites": [["Nb", "4a", 0, 0, 0], ["Nb", "8c", 0.25, 0.25, 0.25], ["Ni", "32f", 0.3843, 0.3843, 0.3843], ["Ni", "48h", 0, 0.1718, 0.1718], ["B", "24e", 0.2669, 0, 0]], "relaxed_in": "r²SCAN", "starting_structure": "a calculated one from the Materials Project"}, "values": {"mean_charges_e": {"Nb": 1.39, "Ni": -0.11, "B": -0.32}, "charges_of_unlike_sites_e": {"Nb1": 1.43, "Nb2": 1.37, "Ni1": -0.05, "Ni2": -0.16}, "mean_basin_volumes_Å3": {"Nb": 12.3, "Ni": 10.5, "B": 7.3}}, "ground_state": {"method": "r²SCAN", "program": "our DFT code", "energy_above_hull_meV_per_atom": 0, "magnetic_order": "none"}, "run_times": {"this_property": ["Our DFT code, r²SCAN single point with Bader charges (29 atoms, 7×7×7 k-mesh): 39 s on 16 vCPUs (Intel Xeon)."]}}